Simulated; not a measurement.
{"series": "Ions by the loss of Cp from MCp(NH3), in the gas", "what_changes": "the central atom, M", "about": "These values are gathered from the members' own records, and the series may have further members that aren't given here. A pair of members is compared in the methods that have both. The methods disagree on it if two put it in opposite orders, each by more than any stated margin, and it's otherwise too close to tell if one is within that margin. Signs are counted likewise. A percentage is null where the mean size is within the margin. Agreement between methods doesn't show that they're right.", "quantities": [{"quantity": "the threshold at 0 K of dissociative attachment, with the electron on what is lost, in eV"}, {"quantity": "the threshold at 0 K of dissociative ionisation, in eV", "methods_and_checks": ["A threshold is the least energy that an electron has to bring for the parts at rest, with no barrier or resonance calculated, and a negative one means that the step gives out energy. Single points in PySCF, in a triple-zeta basis with diffuse functions (quadruple zeta for CCSD(T)), on ωB97X-D3(BJ) structures, with a shared spin–orbit shift and, unless the value is vertical, zero-point energy. A member may never have been made. Each ion has the lowest form that any start reached. Other isomers weren't searched for, and may lie lower. The check that follows covers only the members that are marked as within it. On 16 measured thresholds of dissociative ionisation (of halomethanes, three hydrides and three carbonyls), ωB97M-V is off by a mean of 0.25 eV (2.1%), which passes the limit of 3% that was set beforehand, as do its trends."], "members": [{"member": "e⁻ + CoCp(NH3) → Co(NH3)⁺ + Cp + 2 e⁻", "note": "ωB97M-V is 0.63 eV from CCSD(T) for this value, so the main value is unsure. CCSD(T) is unsure, since its triples move it by 0.66 eV for this value. Its own record has more doubts.", "ωB97M-V": 9.31, "PBE0-D3(BJ)": 9.35, "r²SCAN-D4": 9.71, "B2GP-PLYP-D3(BJ)": 10.19, "CCSD(T)": 9.94}, {"member": "e⁻ + RhCp(NH3) → Rh(NH3)⁺ + Cp + 2 e⁻", "note": "ωB97M-V is 0.45 eV from CCSD(T) for this value, so the main value is unsure. CCSD(T) is unsure, since its triples move it by 0.63 eV for this value.", "ωB97M-V": 9.24, "PBE0-D3(BJ)": 9.33, "r²SCAN-D4": 9.58, "B2GP-PLYP-D3(BJ)": 9.5, "CCSD(T)": 9.69}, {"member": "e⁻ + IrCp(NH3) → Ir(NH3)⁺ + Cp + 2 e⁻", "note": "ωB97M-V is 0.35 eV from CCSD(T) for this value, so the main value is unsure.", "ωB97M-V": 10.22, "PBE0-D3(BJ)": 10.36, "r²SCAN-D4": 10.55, "B2GP-PLYP-D3(BJ)": 10.58, "CCSD(T)": 10.57}, {"member": "e⁻ + CuCp(NH3) → Cu(NH3)⁺ + Cp + 2 e⁻", "note": "ωB97M-V is 0.41 eV from CCSD(T) for this value, so the main value is unsure.", "ωB97M-V": 8.95, "PBE0-D3(BJ)": 8.95, "r²SCAN-D4": 9.24, "B2GP-PLYP-D3(BJ)": 9.11, "CCSD(T)": 9.36}], "agreement": {"margin": 0.05, "all methods": {"on_each_member's_sign": {"agree": 4, "disagree": 0}, "on_each_pair's_order": {"agree": 5, "disagree": 0, "too_close_to_tell": 1}}, "PBE0-D3(BJ) against ωB97M-V": {"on_each_member's_sign": {"agree": 4, "disagree": 0}, "on_each_pair's_order": {"agree": 5, "disagree": 0, "too_close_to_tell": 1}, "mean_difference": 0.0675, "mean_absolute_difference_as_percent_of_the_mean_size": 0.7, "mean_absolute_difference_in_changes_between_members_as_percent_of_their_mean_size": 12.1}, "r²SCAN-D4 against ωB97M-V": {"on_each_member's_sign": {"agree": 4, "disagree": 0}, "on_each_pair's_order": {"agree": 6, "disagree": 0}, "mean_difference": 0.34, "mean_absolute_difference_as_percent_of_the_mean_size": 3.6, "mean_absolute_difference_in_changes_between_members_as_percent_of_their_mean_size": 8.8}, "B2GP-PLYP-D3(BJ) against ωB97M-V": {"on_each_member's_sign": {"agree": 4, "disagree": 0}, "on_each_pair's_order": {"agree": 6, "disagree": 0}, "mean_difference": 0.415, "mean_absolute_difference_as_percent_of_the_mean_size": 4.4, "mean_absolute_difference_in_changes_between_members_as_percent_of_their_mean_size": 58.2}, "CCSD(T) against ωB97M-V": {"on_each_member's_sign": {"agree": 4, "disagree": 0}, "on_each_pair's_order": {"agree": 6, "disagree": 0}, "mean_difference": 0.46, "mean_absolute_difference_as_percent_of_the_mean_size": 4.9, "mean_absolute_difference_in_changes_between_members_as_percent_of_their_mean_size": 22.7}}}, {"quantity": "the threshold at 0 K of dissociative attachment, with the electron on what remains, in eV"}]}